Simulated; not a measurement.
{"formula": "Na3AlCr2S6", "space_group": "C2/m", "property": "electric field gradients and quadrupole couplings", "method": {"name": "r²SCAN", "program": "dft", "known_error": "In our tests on 74 crystals, none a known magnet or with a U, 83 quadrupole couplings lay typically 10% from the measured ones, but small ones can be far off, and in four salts with nearly degenerate d orbitals Fe's Mössbauer splittings were mostly 1.6 to 3 times too large."}, "notes": ["The gradients are for atoms at rest. Vzz is the tensor's principal value of largest size. A coupling is the size of eQVzz/h, for the isotope's tabulated quadrupole moment Q (Stone, IAEA, INDC(NDS)-0833, 2021). A site's number counts its element's sites in the structure's order.", "The gradients are those of the magnetic state, whose order, uneven filling of the orbitals or slight distortion can give a site a gradient or an asymmetry that the structure's symmetry forbids. Where it makes a site's atoms differ, the largest is given. An NQR line leaves out the hyperfine field of that order, which would split it.", "The remaining notes are on the crystal's structure and ground state.", "r²SCAN can choose the wrong magnetic order, or give one to a crystal that really has none."], "caution": "The crystal's structure or ground state is in some doubt; see the notes after the results.", "values": {"sites": {"Na1": {"Vzz_1e21_V_per_m2": -0.46, "asymmetry": 0.0, "isotope": "23Na", "quadrupole_coupling_size_MHz": 1.15, "highest_NQR_line_MHz": 0.577}, "Na2": {"Vzz_1e21_V_per_m2": -0.46, "asymmetry": 0.01, "isotope": "23Na", "quadrupole_coupling_size_MHz": 1.16, "highest_NQR_line_MHz": 0.578}, "Al": {"Vzz_1e21_V_per_m2": 0.27, "asymmetry": 0.05, "Vzz_axis": "at 57° to its shortest bond (to S)", "isotope": "27Al", "quadrupole_coupling_size_MHz": 0.943, "highest_NQR_line_MHz": 0.283}, "Cr": {"Vzz_1e21_V_per_m2": 0.69, "asymmetry": 0.03, "isotope": "53Cr", "quadrupole_coupling_size_MHz": 2.5, "highest_NQR_line_MHz": 1.25}, "S1": {"Vzz_1e21_V_per_m2": -2.14, "asymmetry": 0.1, "isotope": "33S", "quadrupole_coupling_size_MHz": 3.59, "highest_NQR_line_MHz": 1.8}, "S2": {"Vzz_1e21_V_per_m2": -2.17, "asymmetry": 0.11, "isotope": "33S", "quadrupole_coupling_size_MHz": 3.64, "highest_NQR_line_MHz": 1.83}}}, "structure": {"cell": {"a": 6.179, "b": 10.702, "c": 6.798, "beta": 107.63}, "sites": [["Na", "2a", 0, 0, 0], ["Na", "4g", 0, 0.3322, 0], ["Al", "2d", 0, 0.5, 0.5], ["Cr", "4h", 0, 0.1666, 0.5], ["S", "4i", 0.2346, 0, 0.7012], ["S", "8j", 0.2332, 0.3337, 0.7009]], "relaxed_in": "r²SCAN", "starting_structure": "a calculated one from the Alexandria database"}, "ground_state": {"method": "r²SCAN", "program": "dft", "energy_above_hull_meV_per_atom": 10, "magnetic_order": "ferromagnetic", "kind_of_order_is_decided_in_this_method": false}, "notes_on_the_results": {"notes": ["By Löwdin's projections, Al's p orbital along the axis of Vzz holds 0.58 electrons, and the two across it 0.57 each on average. These counts move charge from anions to cations, so they compare only between sites with like neighbours, and to about 0.03 electron. In our tests an imbalance of under 0.2 electron followed the gradient poorly.", "The remaining notes are on the crystal's structure and ground state.", "The magnetic order is undecided, since the lowest states are too close to rank with confidence.", "The gap depends on the order: in r²SCAN and on the same k-points, another state, with opposed spins and no net moment, has a gap that is 0.09 eV wider.", "Without a U, the gap in r²SCAN of a compound with moments on an open d shell can be several times too narrow."]}, "run_times": {"this_property": ["r²SCAN single point with electric field gradients (12 atoms, 192 k-points, spin-polarised): 13 s on 16 vCPUs (AMD EPYC).", "r²SCAN single point (12 atoms, 192 k-points, spin-polarised): 36 s on 16 vCPUs (Intel Xeon).", "Together these used 13 vCPU-minutes."]}}